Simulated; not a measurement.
{"formula": "Rb2HgPuO6", "space_group": "C2/m", "property": "band gap", "method": {"name": "HSE06, without phonons or spin–orbit coupling", "program": "dft", "known_error": "We have no test on such magnets, and in our tests on four magnetic dioxides of actinides HSE06 missed the measured gap by 0.3 eV on average."}, "notes": ["The least direct gap is taken within one spin.", "HSE06 with spin–orbit coupling isn't set up here for magnets.", "Spin–orbit coupling, which is left out, splits a partly filled f shell, and may change this gap markedly.", "Coordinates of k are in the reciprocal axes of the conventional cell.", "The remaining notes are on the crystal's structure and ground state.", "A partly filled 5f shell has several states in r²SCAN, and a calculation can end in one that is up to 0.1 eV per atom above the lowest, with another gap and another ranking of the magnetic orders.", "r²SCAN can give a metal moments that are too large, or that the real one lacks, and can choose the wrong order."], "caution": "Some of these results are doubtful; see the notes after them.", "values": {"band_gap_eV": 0.09, "gap_type": "indirect", "valence_top_at": "zone-boundary point k = (1, 0, −0.5)", "conduction_bottom_at": "zone-boundary point k = (0, 1, 0)", "least_direct_gap_eV": 0.18, "least_direct_gap_at": "zone-boundary point k = (1, 0, −0.5)", "band_gap_with_spin_orbit_eV": null}, "structure": {"cell": {"a": 8.299, "b": 9.127, "c": 6.147, "beta": 132.07}, "sites": [["Rb", "4g", 0, 0.2457, 0], ["Hg", "2c", 0, 0, 0.5], ["Pu", "2d", 0, 0.5, 0.5], ["O", "4h", 0, 0.2943, 0.5], ["O", "4i", 0.2193, 0, 0.4624], ["O", "4i", 0.3124, 0, 0.0902]], "relaxed_in": "r²SCAN", "starting_structure": "a calculated one from the Alexandria database"}, "ground_state": {"method": "r²SCAN", "program": "dft", "energy_above_hull_meV_per_atom": 60, "band_gap_eV": 0.0, "band_gap_with_spin_orbit_eV": 0.0, "magnetic_order": "ferromagnetic"}, "notes_on_the_results": {"notes": ["Both edges belong to the minority spin.", "HSE06's state is the lower of two that were found with the d or f orbitals filled differently, by 16 meV per atom.", "The remaining notes are on the crystal's structure and ground state.", "The ground state's moments on plutonium are the spins alone, without the orbital moments that spin–orbit coupling brings. The real moments on plutonium, and their order, may be quite different, or they may vanish.", "r²SCAN puts the filled 5f levels of plutonium too high and the empty ones too low, which can close a gap, and then makes its magnetic order unreliable. Such salts are usually insulators, so the real crystal may well have a gap.", "Spin–orbit coupling takes the ground state's density of states at the Fermi level from 0.60 to 0.41 per eV per atom. So large a change may come from a sharp peak, and is then unreliable."]}, "run_times": {"this_property": ["HSE06 single point with band energies, 3 runs (10 atoms, 90 k-points, spin-polarised): from 3.8 min (bands at 7 k-points) to 5.8 min (bands at 10 k-points) on 16 vCPUs (Intel Xeon), summing to 15 min.", "PBEsol+U single point, 6 runs (10 atoms, 16 k-points, spin-polarised): 9 to 15 s each on 4 vCPUs (Intel Xeon), summing to 73 s.", "PBEsol+U search for the lowest filling of the orbitals (10 atoms, 16 k-points, spin-polarised, light settings): 15 s on 4 vCPUs (Intel Xeon).", "Together these used 4.2 vCPU-hours."]}}